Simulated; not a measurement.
{"formula": "ZrAuZnSn", "space_group": "Pmmm", "property": "electric field gradients and quadrupole couplings", "method": {"name": "r²SCAN", "program": "dft", "known_error": "These runs use's own PAW data, which differ from the ground state's."}, "notes": ["The gradients are for atoms at rest. Vzz is the tensor's principal value of largest size. A coupling is the size of eQVzz/h, for the isotope's tabulated quadrupole moment Q (Stone, IAEA, INDC(NDS)-0833, 2021).", "Spin–orbit coupling is left out, which can move the gradients at and beside Au and Sn. In our tests it moved some heavy elements' by next to nothing, and Bi's in Bi₂Se₃ by over half."], "caution": "Some of these results are doubtful; see the notes after them.", "structure": {"cell": {"a": 4.132, "b": 4.213, "c": 4.354}, "sites": [["Zr", "1a", 0, 0, 0], ["Au", "1g", 0, 0.5, 0.5], ["Zn", "1d", 0.5, 0, 0.5], ["Sn", "1f", 0.5, 0.5, 0]], "relaxed_in": "r²SCAN", "starting_structure": "a calculated one from the Alexandria database"}, "values": {"sites": {"Zr": {"Vzz_1e21_V_per_m2": 1.98, "asymmetry": 0.64, "isotope": "91Zr", "quadrupole_coupling_size_MHz": 8.44, "highest_NQR_line_MHz": 2.37}, "Au": {"Vzz_1e21_V_per_m2": 18.0, "asymmetry": 0.2, "Vzz_axis": "along a", "isotope": "197Au", "quadrupole_coupling_size_MHz": 237, "highest_NQR_line_MHz": 120}, "Zn": {"Vzz_1e21_V_per_m2": 3.89, "asymmetry": 0.52, "isotope": "67Zn", "quadrupole_coupling_size_MHz": 11.5, "highest_NQR_line_MHz": 3.28}, "Sn": {"Vzz_1e21_V_per_m2": 25.2, "asymmetry": 0.1}}}, "ground_state": {"method": "r²SCAN", "program": "dft", "energy_above_hull_meV_per_atom": 23, "magnetic_order": "none"}, "notes_on_the_results": {"notes": ["By Löwdin's projections in the DFT code, Au's d orbitals hold 9.65 electrons, and dxy + dx²−y² − (dxz + dyz)/2 − dz² is −0.04, with z along the axis of Vzz. These counts move charge from anions to cations, so they compare only between sites with like neighbours, and to about 0.03 electron. A positive imbalance makes Vzz more positive, but uneven p orbitals, which aren't counted, often outweigh it.", "The gradient at Au is less sure than the known error says. Those of linear gold(I) were 11 to 38% too small, and those of square-planar gold(III) up to 1.9 mm/s off, most of all where the measured one is near zero.", "At Zr, Zn and Sn, a coarser mesh of k-points may change the gradient by up to a quarter, or by 0.04 × 10²¹ V/m² where it is small."]}, "run_times": {"this_property": ["r²SCAN single point with electric field gradients (4 atoms, 12,996 k-points): 3.3 min on 4 vCPUs (Intel Xeon).", "r²SCAN single point with electric field gradients on a coarser k-mesh as a check (4 atoms, 5,096 k-points): 2.4 min on 4 vCPUs (Intel Xeon).", "r²SCAN single point (4 atoms, 2,662 k-points): 35 s on 4 vCPUs (AMD EPYC).", "Together these used 25 vCPU-minutes."]}}